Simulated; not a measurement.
{"formula": "Ga2Te2S", "space_group": "Cc", "property": "relaxed structure and formation energy", "method": {"name": "r²SCAN+rVV10", "program": "dft"}, "notes": ["The values with spin–orbit coupling rest on a further run, with no atom moved. All the others leave it out.", "The hull is built from a list of measured and predicted phases of these elements, in the same method. Most of those were relaxed by a learned potential and then loosely by DFT, which in a few left the potential's cell as it was.", "A label such as Ga1 counts that element's sites, in the structure's order.", "The formation energy is relative to α-Ga, trigonal Te and orthorhombic S₈.", "The gap in r²SCAN+rVV10 is typically 20 to 30% too narrow, by our tests.", "With spin–orbit coupling a gap in r²SCAN+rVV10 is usually too narrow, so it needn't be nearer the real one than the gap without."], "values": {"formation_energy_eV_per_atom": -0.484, "energy_above_hull_meV_per_atom": 52, "cohesive_energy_eV_per_atom": 3.31, "band_gap_eV": 1.31, "gap_is_direct": true, "least_direct_gap_eV": 1.31, "density_g_per_cm3": 4.93, "volume_Å3_per_atom": 28.72, "magnetic_order": "none", "formation_energy_with_spin_orbit_eV_per_atom": -0.479, "band_gap_with_spin_orbit_eV": 1.19, "least_direct_gap_with_spin_orbit_eV": 1.21, "dimensions_of_bonding": 3, "is_polar": true, "nearest_neighbours_Å": {"Ga–S": 2.34, "Ga–Te": 2.54}, "neighbours": {"Ga1": "2 S at 2.34 and 2.36 Å and 2 Te at 2.54 and 2.67 Å [GaS₂Te₂ tetrahedron, angles 103 to 127°]", "Ga2": "1 S at 2.34 Å and 3 Te (1 at 2.54, 1 at 2.61 and 1 at 2.66 Å) [GaSTe₃ tetrahedron, angles 99 to 118°]", "Te1": "3 Ga (1 at 2.61, 1 at 2.66 and 1 at 2.67 Å)", "Te2": "2 Ga at 2.54 Å (104° apart)", "S": "3 Ga (2 at 2.34 and 1 at 2.36 Å)"}, "shortest_distances_of_other_pairs_Å": {"Ga–Ga": 3.76}, "lowest_mixture_of_other_formulas": [{"formula": "Ga2Te3", "space_group": "Cc", "share_of_atoms": 0.5, "formation_energy_eV_per_atom": -0.382, "structure_is_from": "the Materials Project"}, {"formula": "Ga2TeS2", "space_group": "I4_1md", "share_of_atoms": 0.5, "formation_energy_eV_per_atom": -0.69, "structure_is_from": "the Materials Project"}], "energy_above_that_mixture_meV_per_atom": 52}, "structure": {"cell": {"a": 12.02, "b": 7.522, "c": 7.362, "beta": 120.33}, "sites": [["Ga", "4a", 0, 0.0523, 0], ["Ga", "4a", 0.1761, 0.4029, 0.5117], ["Te", "4a", 0.0285, 0.3959, 0.1026], ["Te", "4a", 0.2111, 0.1152, 0.7153], ["S", "4a", 0.3703, 0.4449, 0.1327]], "relaxed_in": "r²SCAN+rVV10", "before_relaxation": {"source": "a calculated one from the Open Quantum Materials Database", "space_group": "Cc", "cell": {"a": 12.165, "b": 7.39, "c": 7.563, "beta": 120.31}, "sites": [["Ga", "4a", 0, 0.0569, 0], ["Ga", "4a", 0.1821, 0.4042, 0.5101], ["Te", "4a", 0.0292, 0.4116, 0.1065], ["Te", "4a", 0.2204, 0.0956, 0.6889], ["S", "4a", 0.3742, 0.4336, 0.1334]]}}, "notes_on_the_results": {"notes": ["DFT reaches this structure both by itself and after a learned potential has taken the relaxation's first steps. No distortion of lower symmetry was looked for, except any that an order of spins or orbitals brings, so the crystal may be unstable against one.", "Through its 2 Te and 2 S, Ga1 shares corners with 7 Ga (Ga–S/Te–Ga 104 to 119°). Through its 3 Te and 1 S, Ga2 shares corners with 7 Ga (Ga–S/Te–Ga 97 to 119°).", "Another structure of this formula, one from OQMD in space group Cc too but with its atoms arranged differently, lies 19 meV per atom below the crystal. That structure has a formation energy of −0.503 eV per atom and 28.5 Å³ per atom, and is listed with 10 atoms in its primitive cell. On its own mesh of k-points, that structure's gap is 1.8 eV in r²SCAN+rVV10.", "No moments survive from a start with parallel spins.", "The band gap is direct, at Γ. The valence bands are as high at a point near k = (0, 0.22, 0), to within 0.01 eV. Here k is in the reciprocal axes of the conventional cell."], "on_the_method": {"known_error": "On compounds with a large volume per atom in our tests, it missed measured formation enthalpies by 0.06 eV per atom and volumes by 1.7% on average. Its competing phases and elements may have used any of our builds. Put on one zero, their energies agreed within 0.13 meV per atom in nine of ten, but about one magnetic run in fifty ended in another state."}}, "run_times": {"relaxation_and_ground_state": ["The learned potential PET-MAD, first guess at the structure, which DFT may not use (10 atoms): 14 s on 4 vCPUs (AMD EPYC).", "r²SCAN+rVV10 single point, 3 runs (10 atoms): from 7 s (24 k-points) to 26 s (36 k-points, spin-polarised) on 4 vCPUs (AMD EPYC), summing to 58 s.", "r²SCAN+rVV10 single point (10 atoms, 135 k-points): 9 s on 16 vCPUs (AMD EPYC).", "r²SCAN+rVV10 relaxation, 2 runs (10 atoms, 36 k-points): 13 s (8 steps) and 21 s (9 steps) on 16 vCPUs (AMD EPYC).", "r²SCAN+rVV10 single point with band energies (10 atoms, 36 k-points, bands at 78 k-points): 12 s on 16 vCPUs (AMD EPYC).", "r²SCAN+rVV10 single point with band energies (10 atoms, 36 k-points, bands at 19 k-points): 21 s on 4 vCPUs (AMD EPYC).", "r²SCAN+rVV10+SOC single point with band energies, 2 runs (10 atoms, 24 k-points): 14 s (bands at 12 k-points) and 17 s (with a search for the band edges over many further k-points) on 16 vCPUs (AMD EPYC).", "Together these used 29 vCPU-minutes."]}}